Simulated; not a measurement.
{"formula": "Ca2GaAlO5", "space_group": "Ima2", "property": "orbital make-up of the electronic states", "method": {"name": "r²SCAN, with Löwdin's projections of the states", "program": "our DFT code", "known_error": "In our tests on 61 crystals, our DFT code and VASP agreed within 0.05 eV on a centre and 1 point on a share nine times in ten, but another choice of orbitals often changes a share by 10 to 60% of itself, and typically moves a centre by 0.1 eV, or by 0.3 for an early metal's d and 0.7 for a metal's p."}, "notes": ["Our DFT code projects the states on free atoms' orbitals, made orthogonal by Löwdin's method, and our own script averages over energy, so counts and shares are approximate.", "A shell's centre is the mean energy of the middle 80% of its filled states, over all its element's atoms, and its marks are the means around their 10% and 90% points. Its count includes its share of the bonds, so a formally empty shell has one too.", "What a shell has below the lowest energy that is counted, as in the 2s bands of N, O and F, is left out, so its count can be short.", "Energies are from the valence-band top, and states are counted down to −12 eV, or −17 for Ga 4s. A shell may have gaps between its marks, so its centre is a mean and needn't be a level. Weight in a distant band can pull a mark far out, and the centre too.", "The shares of the highest filled and the lowest empty state are means over any states that are degenerate with them. Those within 0.3 eV can differ, since a flatter band nearby can outweigh that state.", "The empty d shell of Ca is projected on for the shares, and not for the counts.", "The d shell of Ca is wide enough to take in part of the neighbours' states, so its weight in the filled states can be too high.", "The remaining notes are on the crystal's structure and ground state.", "The gap in r²SCAN is typically 20 to 30% too narrow, by our tests."], "caution": "Some of these results are doubtful; see the notes after them.", "structure": {"cell": {"a": 14.725, "b": 5.388, "c": 5.236}, "sites": [["Ca", "8c", 0.1056, 0.0222, 0], ["Ga", "4b", 0.25, 0.5685, 0.0443], ["Al", "4a", 0, 0, 0.4926], ["O", "4b", 0.25, 0.6117, 0.4026], ["O", "8c", 0.0095, 0.7475, 0.2435], ["O", "8c", 0.1375, 0.0549, 0.4733]], "relaxed_in": "r²SCAN", "starting_structure": "a calculated one from the Open Quantum Materials Database"}, "values": {"filled_shells": {"Ga 4s": {"electrons_per_atom": 0.5, "centre_eV": -6.16, "lower_mark_eV": -7.0, "upper_mark_eV": -4.4}, "Ga 4p": {"electrons_per_atom": 0.8, "centre_eV": -3.85, "lower_mark_eV": -5.2, "upper_mark_eV": -2.3}, "Al 3p": {"electrons_per_atom": 0.7, "centre_eV": -4.04, "lower_mark_eV": -5.5, "upper_mark_eV": -2.5}, "O 2p": {"electrons_per_atom": 5.2, "centre_eV": -2.5, "lower_mark_eV": -5.0, "upper_mark_eV": -0.9}}, "shares_within_0.3_eV_of_the_valence_band_top_percent": {"O 2p": 94, "Ca 3d": 5, "the rest": 1}, "shares_within_0.3_eV_of_the_conduction_band_bottom_percent": {"Ga 4s": 27, "O 2p": 14, "Ga 4p": 3, "Ca 3d": 1, "the rest": 54}, "shares_of_the_highest_filled_state_percent": {"O 2p": 95, "Ca 3d": 4, "the rest": 1}, "shares_of_the_lowest_empty_state_percent": {"Ga 4s": 28, "O 2p": 11, "Ga 4p": 2, "Ca 3d": 1, "the rest": 59}}, "ground_state": {"method": "r²SCAN", "program": "our DFT code", "energy_above_hull_meV_per_atom": 0, "magnetic_order": "none"}, "notes_on_the_results": {"notes": ["The rest of the states lies in shells that aren't named, such as most elements' outer s, or in no orbital, as between the atoms. At the conduction-band bottom it is so large that the named shells are a poor description. Most metals' empty p shells aren't projected on, so their neighbours' counts and shares take in part of that weight."]}, "run_times": {"this_property": ["Our DFT code, r²SCAN single point with density of states, 2 runs (18 atoms, 5×5×5 k-mesh, 11×11×11 k-mesh for the density of states): 43 to 62 s each on 16 vCPUs (AMD EPYC).", "Of these, the runs added for the analysis of the shells (methods run: r²SCAN) used 11 vCPU-minutes.", "Of these, the runs added for the analysis of the band edges (methods run: r²SCAN) used 17 vCPU-minutes.", "A calculation may also rest on runs that weren't added for it."]}}